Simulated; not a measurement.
{"formula": "LuNi4As2", "space_group": "P4_2/mnm", "property": "Bader charges", "method": {"name": "r²SCAN, with Bader's analysis of the density", "program": "our DFT code", "known_error": "In our tests on over 100 crystals, our DFT code's and VASP's mean charges of an element differed by 0.01 e in the median, and by about 0.3 e at most, in perchlorates, where our DFT code's match a calculation with all the electrons."}, "notes": ["A Bader charge is not an oxidation state: in a salt it's usually smaller, and in an alloy it also counts how the atoms share the space.", "Our own script averages the atoms' charges, and gives any maximum of the density on a bond between two like atoms of a non-metal or metalloid to those atoms.", "Electrons between the atoms, as in an electride, count as an atom's unless the density has a maximum there."], "values": {"mean_charges_e": {"Lu": 1.7, "Ni": -0.06, "As": -0.73}, "mean_basin_volumes_Å3": {"Lu": 13.6, "Ni": 11.7, "As": 17.1}}, "structure": {"cell": {"a": 7.136, "c": 3.721}, "sites": [["Lu", "2a", 0, 0, 0], ["Ni", "8i", 0.1549, 0.588, 0], ["As", "4f", 0.2821, 0.2821, 0]], "relaxed_in": "r²SCAN", "starting_structure": "a calculated one from the Materials Project"}, "ground_state": {"method": "r²SCAN", "program": "our DFT code", "energy_above_hull_meV_per_atom": 0, "magnetic_order": "none"}, "run_times": {"this_property": ["Our DFT code, r²SCAN single point with Bader charges (14 atoms, 448 k-points): 75 s on 4 vCPUs (AMD EPYC)."]}}